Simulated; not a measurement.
{"formula": "Ag2ZnAuF6", "space_group": "P-1", "property": "altermagnetism and spin splitting", "method": {"name": "r²SCAN", "program": "dft", "known_error": "Its classing of a given order agreed with a second analysis for all 137 antiferromagnets in our tests, so it is as sure as the calculated order and structure."}, "notes": ["These values belong to the calculated collinear order, which may well not be the real one, and another order would have others.", "The values leave out spin–orbit coupling.", "The remaining notes are on the crystal's structure and ground state.", "r²SCAN can choose the wrong magnetic order, or give one to a crystal that really has none."], "caution": "The crystal's structure or ground state is in some doubt; see the notes after the results.", "structure": {"cell": {"a": 5.18, "b": 5.426, "c": 5.809, "alpha": 62.75, "beta": 71.72, "gamma": 88.35}, "sites": [["Ag", "2i", 0.2959, 0.7001, 0.523], ["Zn", "1a", 0, 0, 0], ["Au", "1e", 0.5, 0.5, 0], ["F", "2i", 0.1063, 0.6012, 0.1896], ["F", "2i", 0.2664, 0.0888, 0.6436], ["F", "2i", 0.2835, 0.1303, 0.1119]], "relaxed_in": "r²SCAN", "starting_structure": "a calculated one from the Alexandria database"}, "values": {"is_altermagnet": false, "largest_spin_moment_within_a_sphere_μB": 0.52}, "ground_state": {"method": "r²SCAN", "program": "dft", "energy_above_hull_meV_per_atom": 80, "magnetic_order": "antiferromagnetic"}, "notes_on_the_results": {"notes": ["In the calculated order, spins are parallel out to 5.18 Å, and opposed in all of the Au–Au pairs at 5.43 Å and in none at 5.81 Å. The real crystal's pattern can be another.", "It isn't an altermagnet, since a translation takes one spin's atoms to the other's, which makes the two spins' bands the same at every k-point. None of the orders that were searched is one.", "The remaining notes are on the crystal's structure and ground state.", "Without a U, the gap in r²SCAN of a compound with moments on an open d shell can be several times too narrow."]}}